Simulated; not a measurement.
{"formula": "Cs3Zr7BCl20", "space_group": "R-3c", "property": "surface energy and band edges", "of": {"face": "(0 1 -1 2)", "terminations": ["Cl, with Cl at 0.42 Å beneath it as cut", "2 Cl, with Zr at 0.92 Å beneath it as cut"]}, "method": {"name": "r²SCAN+rVV10 on a slab, with HSE06 for the band edges that are marked so", "program": "dft", "known_error": "In our tests on ten faces, ionisation energies were on average 0.4 eV off in HSE06 and 0.8 in r²SCAN, and up to 1.1 and 1.7 too low (MgO), and seven faces' affinities 0.3 and 0.4 eV off on average, and up to 0.9 and 1.2; the surface energy is untested."}, "notes": ["The band edges are the crystal's own, and leave out the face's states in the gap, which either side may hold.", "The cut isn't flat, but goes round some atoms.", "The cut breaks 10.4 Cs–Cl (3.51 to 3.78 Å) and 1.2 Zr–Cl (2.74 Å) bonds per nm², for the two new faces together.", "The slab's two sides differ, so its energy and stress are their means, and any pair of numbers is in the order of the terminations.", "The slab is bare and stoichiometric. A learned potential (PET-OMat) chose its cut and starting positions, from which r²SCAN+rVV10 relaxed it, with its middle held. A reconstruction may have been missed.", "The remaining notes are on the crystal's structure and ground state.", "The gap of a halide in r²SCAN+rVV10 is typically 25 to 35% too narrow, by our tests."], "values": {"mean_surface_energy_J_per_m2": 0.23, "ionisation_energy_eV": [4.51, 4.94], "electron_affinity_eV": [3.1, 3.53], "ionisation_energy_hse06_eV": [4.7, 5.13], "electron_affinity_hse06_eV": [2.79, 3.22], "empty_surface_states_below_conduction_bottom_eV": 0.21, "mean_tensile_surface_stress_averaged_over_directions_N_per_m": 0.2, "outer_atoms_move_out_from_slab_middle_A": [{"Cl": 0.24}, {"Cl": 0.01}]}, "structure": {"cell": {"a": 12.672, "c": 34.634}, "sites": [["Cs", "18d", 0.5, 0, 0], ["Zr", "6a", 0, 0, 0.25], ["Zr", "36f", 0.0061, 0.1512, 0.0386], ["B", "6b", 0, 0, 0], ["Cl", "12c", 0, 0, 0.179], ["Cl", "18e", 0.1871, 0, 0.25], ["Cl", "18e", 0.6535, 0, 0.25], ["Cl", "36f", 0.006, 0.1655, 0.9152], ["Cl", "36f", 0.0056, 0.4941, 0.1664]], "relaxed_in": "r²SCAN+rVV10", "starting_structure": "a measured one from the Crystallography Open Database", "slab": {"atoms": 186, "thickness_A": 27.8, "surface_cell": {"a": 12.67, "b": 13.67, "gamma": 90.0}}}, "ground_state": {"method": "r²SCAN+rVV10", "program": "dft", "energy_above_hull_meV_per_atom": 1, "magnetic_order": "none"}, "run_times": {"this_property": ["The learned potential PET-OMat, first guess at the structure, which DFT may not use (62 atoms): 12 s on 4 vCPUs (AMD EPYC).", "The learned potential PET-OMat, screening and relaxations of candidate slabs, 4 runs: from 79 s (at most 128 atoms, 1 face) to 5.4 min (at most 200 atoms, 5 faces) on 16 vCPUs (Intel Xeon), summing to 14 min.", "r²SCAN+rVV10 single point, 15 runs: from 20 s (62 atoms, 1 k-point, cell with vacuum) to 3.6 min (124 atoms, 4 k-points, cell with vacuum) on 16 vCPUs (Intel Xeon), summing to 25 min.", "r²SCAN+rVV10 relaxation in a fixed cell, 6 runs (4 k-points, cell with vacuum): from 90 s (62 atoms, 6 steps) to 5.2 min (186 atoms, 4 steps) on 16 vCPUs (Intel Xeon), summing to 20 min.", "r²SCAN+rVV10 single point with band energies, 5 runs: from 20 s (62 atoms, 16 k-points, bands at 1 k-point) to 16 min (186 atoms, 4 k-points, bands at 12 k-points, cell with vacuum) on 16 vCPUs (Intel Xeon), summing to 28 min.", "HSE06 single point (62 atoms, 4 k-points): 38 s on 32 vCPUs (Intel Xeon).", "HSE06 single point, 3 runs (1 k-point, cell with vacuum): from 69 s (62 atoms) to 3.4 min (124 atoms) on 16 vCPUs (Intel Xeon), summing to 6.0 min.", "Together these used 25 vCPU-hours.", "These runs were for 3 cuts of its faces together."]}}